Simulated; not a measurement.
{"formula": "SiO2", "space_group": "Fd-3m", "property": "Bader charges", "method": {"name": "r²SCAN, with Bader's analysis of the density", "program": "our DFT code", "known_error": "In our tests on over 100 crystals, our DFT code's and VASP's mean charges of an element differed by 0.01 e in the median, and by about 0.3 e at most, in perchlorates, where our DFT code's match a calculation with all the electrons."}, "notes": ["A Bader charge is not an oxidation state: in a salt it's usually smaller, and in an alloy it also counts how the atoms share the space.", "Our own script averages the atoms' charges, and gives any maximum of the density on a bond between two like atoms of a non-metal or metalloid to those atoms.", "The remaining notes are on the crystal's structure and ground state.", "The gap in r²SCAN is typically 20 to 30% too narrow, by our tests."], "caution": "The crystal's structure or ground state is in some doubt; see the notes after the results.", "structure": {"origin_choice": 2, "cell": {"a": 7.401}, "sites": [["Si", "8a", 0.125, 0.125, 0.125], ["O", "16c", 0, 0, 0]], "relaxed_in": "r²SCAN", "starting_structure": "a calculated one from the Materials Project"}, "values": {"mean_charges_e": {"Si": 3.38, "O": -1.69}, "mean_basin_volumes_Å3": {"Si": 2.6, "O": 18.7}}, "ground_state": {"method": "r²SCAN", "program": "our DFT code", "energy_above_hull_meV_per_atom": 25, "magnetic_order": "none"}, "notes_on_the_results": {"notes": ["The basins leave out 21% of the cell, where the density is under 0.001 electrons per bohr³.", "The remaining notes are on the crystal's structure and ground state.", "The crystal lies 25 meV per atom above another structure of this formula, a measured one (COD 9005017) in space group P3_221."]}, "run_times": {"this_property": ["Our DFT code, r²SCAN single point with Bader charges (6 atoms, 7×7×7 k-mesh): 5 s on 4 vCPUs (AMD EPYC)."]}}